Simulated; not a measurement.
{"formula": "Na2CoGeO4", "space_group": "Pc", "property": "band gap", "method": {"name": "HSE06, without phonons or spin–orbit coupling", "program": "dft", "known_error": "In our tests on 44 magnetic insulators of 3d metals, HSE06 missed the measured gap, mostly an edge of absorption, by 0.7 eV on average, and was usually too wide."}, "notes": ["The least direct gap is taken within one spin.", "Excitations within a partly filled d shell can absorb light far below this gap.", "Coordinates of k are in the reciprocal axes of the conventional cell.", "The remaining notes are on the crystal's structure and ground state.", "r²SCAN+U can choose the wrong magnetic order, or give one to a crystal that really has none."], "caution": "The crystal's structure or ground state is in some doubt; see the notes after the results.", "structure": {"cell": {"a": 5.318, "b": 5.614, "c": 8.913, "beta": 126.6}, "sites": [["Na", "2a", 0, 0.1773, 0], ["Na", "2a", 0.2577, 0.3216, 0.7552], ["Co", "2a", 0.7618, 0.3154, 0.2482], ["Ge", "2a", 0.5208, 0.1834, 0.5024], ["O", "2a", 0.1774, 0.2947, 0.2971], ["O", "2a", 0.4613, 0.1194, 0.0269], ["O", "2a", 0.6357, 0.3431, 0.7049], ["O", "2a", 0.825, 0.2059, 0.4776]], "relaxed_in": "r²SCAN+U (U = 2.3 eV on Co)", "starting_structure": "a measured one from the Crystallography Open Database"}, "values": {"band_gap_eV": 3.21, "gap_type": "between opposite spins", "valence_top_at": "zone-boundary point k = (0.5, 0, 0)", "conduction_bottom_at": "Γ", "least_direct_gap_eV": 3.43, "least_direct_gap_at": "Γ", "sizes_of_the_largest_moments_within_atomic_spheres_μB": {"Co": 2.51}}, "measured": ["Measured on Na2CoGeO4 (phase not stated): ordered moment 3 μB (for Co, 1.2 K)."], "ground_state": {"method": "r²SCAN+U", "program": "dft", "energy_above_hull_meV_per_atom": 0, "band_gap_eV": 2.33, "magnetic_order": "ferromagnetic", "kind_of_order_is_decided_in_this_method": false}, "notes_on_the_results": {"notes": ["The valence top is in the minority spin, and the conduction bottom in the other.", "The remaining notes are on the crystal's structure and ground state.", "The magnetic order is undecided, since the lowest states are too close to rank with confidence.", "The gap depends on the order: in r²SCAN+U and on the same k-points, another state, with opposed spins and no net moment, has a gap that is 0.16 eV wider."]}, "run_times": {"this_property": ["HSE06 single point with band energies (16 atoms, 36 k-points, bands at 7 k-points, spin-polarised): 80 s on 16 vCPUs (AMD EPYC)."]}}